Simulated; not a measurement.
{"formula": "ErPO4", "space_group": "I4_1/amd", "property": "point defect", "of": {"defect": "Cl on O's site"}, "method": {"name": "r²SCAN supercell at one k-point, searched from several starting structures in PBEsol, relaxed in VASP, given its energies by single points in our DFT code, corrected for its size, and set against HSE06's band edges", "program": "VASP 6.6.1 for the supercells' structures, with our DFT code for their energies, our DFT code for the band edges and the permittivity, and pydefect 0.10.1 for the correction", "known_error": "Twenty donors' levels were 0.15 eV from measured ones on average, but the seven deeper than 0.1 eV were 0.4 off and the worst 1.4; formation energies were 0.5 eV off for Schottky and Frenkel pairs, nearly all in halides, and a like calculation of neutral oxygen vacancies was 0.8 eV off. All those tests but the oxygen vacancies' had VASP's energies for the supercells, and not our DFT code's. The cells weren't relaxed again in our DFT code, which would usually change the energies only slightly. A capture's relaxation and emission peak are more sensitive to that."}, "notes": ["Charges from +1 to −1 were calculated, in a supercell of 72 atoms whose images lie 9.7 Å apart. There, at one mean-value k-point, away from Γ, VASP relaxed twelve defect structures with PBEsol, and then, with r²SCAN, the best at each charge that the defect held. A relaxation stops, often at its first step in the second functional, once it is predicted to gain under 4 meV more in the first or 8 meV in the second, and that gain is counted. One that runs out of steps may have up to 50 meV left. The size correction (after Kumagai and Oba) uses a static permittivity of 8.0 to 9.2 by axis.", "Aligned by the mean electrostatic potential, HSE06's valence-band top lies 0.82 eV below r²SCAN's, and its conduction-band bottom 0.32 eV above r²SCAN's, whose gap is 6.94 eV with the supercell's settings. The 4f electrons of Er are held in the core, so any band edge, level or trapping that they would bring is left out. Unless it is said below, a deep level stays put while those edges move, so its depth changes by that edge's shift.", "The remaining notes are on the crystal's structure and ground state.", "Er is calculated as trivalent, with its 4f electrons held in the core, so their moment and levels are left out. Its PAW file is pslibrary's, regenerated with an added f projector that was set by agreement with VASP.", "The gap in r²SCAN is usually too narrow, but the 4f levels that are left out, above all Pr's and Tb's, can really lie inside a wide gap, and make the real one narrower still."], "caution": "Some of these results are doubtful; see the notes after them.", "structure": {"origin_choice": 2, "cell": {"a": 6.835, "c": 5.971}, "sites": [["Er", "4a", 0, 0.75, 0.125], ["P", "4b", 0, 0.25, 0.375], ["O", "16h", 0, 0.0741, 0.2138]], "relaxed_in": "r²SCAN", "starting_structure": "a measured one from the Crystallography Open Database"}, "values": {"host_band_gap_eV": 8.09, "stable_charges": [1, -1], "transition_levels": [{"charges": "+1/-1", "above_valence_band_eV": 4.51, "below_conduction_band_eV": 3.57}], "formation_energy_with_fermi_level_at_valence_band_top_eV": {"+1": -0.84, "0": 4.12, "-1": 8.18}, "formation_energy_with_fermi_level_in_mid_gap_eV": 3.2, "growth_for_these_energies": {"favours_the_defect": "most", "chemical_potentials_from_elements_at_0_K_eV": {"Cl": -1.2, "O": -3.27}, "in_equilibrium_with": ["Cl₂ gas at 1000 K and 1 bar", "elemental P", "solid ErCl₃"]}}, "ground_state": {"method": "r²SCAN", "program": "our DFT code", "energy_above_hull_meV_per_atom": 0, "magnetic_order_without_4f_moments": "none"}, "notes_on_the_results": {"notes": ["The formation energies and levels are from single points in our DFT code with r²SCAN, at the same k-point, on the structures that VASP relaxed: the perfect cell's and the defect's at charges of +1, 0 and −1. The elements' energies are our DFT code's too, as the chemical potentials are. The structures, the spins, the orbitals that decide which states count and the relaxation that follows a capture are VASP's. So are r²SCAN's own gap and band edges above, and the energy by which the perfect crystal traps a carrier, which therefore compares only roughly with the energies here. Our DFT code holds the 4f electrons of Er in the core too, with an f projector that was set by agreement with VASP.", "The level (+1/−1) takes more than one electron at once (negative U), and there the charge 0 lies 0.45 eV higher.", "At a charge of +1, it has 1 P at 2.02 Å and 2 Er at 2.54 to 2.66 Å, where O had 1 P at 1.54 Å and 2 Er at 2.28 to 2.35 Å, and lies 0.3 Å off the site. At a charge of −1, it has 2 Er at 2.48 to 2.56 Å, 6 O at 2.71 to 2.90 Å and 1 P at 2.85 Å, where O had 1 P at 1.54 Å, 2 Er at 2.28 to 2.35 Å and 6 O at 2.40 to 2.93 Å, and one P atom has moved 1.3 Å away from the defect's site.", "Cl₂ and O₂ are taken as no richer than at 1000 K and 1 bar, and all else is at 0 K. With the Fermi level less than 0.84 eV above the valence-band top its energy is below zero, so it would form until it had pushed the Fermi level back. The supercell's shape and volume were held, and the strain around this Cl reaches its images, so the formation energies may be too high or too low.", "Only the nearest neighbours are listed, so longer bonds may be left out. HSE06 often makes so wide a gap too narrow, by a few tenths of an eV or, in the widest, by over 2 eV, so levels may lie further from one edge or both than is given, and one just inside the true gap may be missed. The edges' error also passes into the formation energies of charged states, and of those with a shallow or localised carrier.", "At one or more charges, the potentials at the distant atoms, on which the correction for the supercell's size is aligned, disagree among themselves. So that correction is unusually uncertain there, and the values that it's likeliest to spoil aren't given.", "The remaining notes are on the crystal's structure and ground state.", "Learned potentials relaxed some other structures of this formula and put them higher, and DFT didn't calculate them, so one may still be lower."]}, "run_times": {"this_property": ["Our DFT code, r²SCAN single point (12 atoms, 4×4×4 k-mesh): 5 s on 4 vCPUs (Intel Xeon 6975P-C).", "Our DFT code, r²SCAN single point, 4 runs (72 atoms, 1 k-point): from 15 s to 24 s (spin-polarised) on 16 vCPUs (Intel Xeon), summing to 71 s.", "Our DFT code, HSE06 single point with band energies (12 atoms, 32 k-points, bands at 1 k-point): 18 s on 16 vCPUs (AMD EPYC).", "Our DFT code, r²SCAN single point with band energies (12 atoms, 5×5×5 k-mesh, bands at 4 k-points): 6 s on 4 vCPUs (AMD EPYC).", "Our DFT code, r²SCAN DFPT Γ-point phonons, permittivity and Born charges with their ground state (12 atoms, 4×4×4 k-mesh): 47 s on 16 vCPUs (AMD EPYC).", "pydefect, finite-size charge corrections, 11 runs: 1 to 2 s each on 4 vCPUs (AMD EPYC), summing to 21 s.", "Its runs, timed or not, include those on the perfect crystal, and any on an element, but not those behind its hull of competing phases."]}}